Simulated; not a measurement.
{"formula": "Au2AgSb", "space_group": "Pmc2_1", "property": "Mössbauer parameters", "of": {"nucleus": "197Au"}, "method": {"name": "r²SCAN", "program": "dft", "known_error": "Those of linear gold(I) were 11 to 38% too small, and those of square-planar gold(III) up to 1.9 mm/s off, most of all where the measured one is near zero."}, "notes": ["Spin–orbit coupling is left out, which can move the gradients at and beside Au and Sb. In our tests it moved some heavy elements' by next to nothing, and Bi's in Bi₂Se₃ by over half.", "Where the asymmetry is near 1, the signs and Vzz's axis say little."], "structure": {"cell": {"a": 4.526, "b": 6.136, "c": 5.763}, "sites": [["Au", "2a", 0, 0.0351, 0], ["Au", "2b", 0.5, 0.3002, 0.008], ["Ag", "2a", 0, 0.4672, 0.2768], ["Sb", "2b", 0.5, 0.2281, 0.5204]], "relaxed_in": "r²SCAN", "starting_structure": "a calculated one from the Alexandria database"}, "values": {"sites": {"Au1": {"isomer_shift_mm_per_s": null, "quadrupole_splitting_mm_per_s": -0.87, "Vzz_1e21_V_per_m2": -7.32, "asymmetry": 0.88, "Vzz_axis": "along a"}, "Au2": {"isomer_shift_mm_per_s": null, "quadrupole_splitting_mm_per_s": -0.97, "Vzz_1e21_V_per_m2": -9.02, "asymmetry": 0.34, "Vzz_axis": "along a"}}}, "ground_state": {"method": "r²SCAN", "program": "dft", "energy_above_hull_meV_per_atom": 101, "magnetic_order": "none"}, "notes_on_the_results": {"notes": ["The parameters are for atoms at rest. Velocities are for the γ ray of 77.3 keV. The splitting has the sign of eQVzz, for the ground level's tabulated quadrupole moment Q of +547 mb (Stone, IAEA, INDC(NDS)-0833, 2021). A site's number counts its element's sites in the structure's order.", "At Au1 the isomer shift comes out as +1.38 mm/s.", "At Au2 the isomer shift comes out as +1.67 mm/s.", "By Löwdin's projections in the DFT code, Au1's d orbitals hold 9.72 electrons, and dxy + dx²−y² − (dxz + dyz)/2 − dz² is +0.06, with z along the axis of Vzz; Au2's d orbitals hold 9.70 electrons, and dxy + dx²−y² − (dxz + dyz)/2 − dz² is −0.03, with z along the axis of Vzz. These counts move charge from anions to cations, so they compare only between sites with like neighbours, and to about 0.03 electron. A positive imbalance makes Vzz more positive, but uneven p orbitals, which aren't counted, often outweigh it.", "The isomer shift is against a source in Pt, from the density at the nucleus by a straight line that is fitted to the measured shifts of 12 sites. It misses those by nearly a fifth of their range, so the shift isn't given as a value."]}, "run_times": {"this_property": ["r²SCAN single point with electric field gradients (8 atoms, 2,464 k-points): 2.2 min on 4 vCPUs (Intel Xeon).", "r²SCAN single point with electric field gradients on a coarser k-mesh as a check (8 atoms, 1,120 k-points): 1.9 min on 4 vCPUs (Intel Xeon).", "r²SCAN single point (8 atoms, 588 k-points): 95 s on 4 vCPUs (Intel Xeon).", "Together these used 23 vCPU-minutes."]}}